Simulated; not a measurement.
{"formula": "K4BeP2", "space_group": "R-3m", "property": "Seebeck coefficient against doping and temperature", "of": {"carriers": "holes"}, "method": {"name": "Boltzmann equation at a constant relaxation time, on r²SCAN's bands with spin–orbit coupling and without rVV10", "program": "The DFT code and BoltzTraP2 26.3.1", "known_error": "In our only tests with gaps over 1 eV in r²SCAN, on three oxides and TiCoSb, whose gaps reach 2.2 eV, it fell short of all 14 measured coefficients, typically by a third. Our checks add no k-points between the lines that a note describes, so a value can occasionally be off by several times what they show, above all where many bands cross near an edge, as in a supercell."}, "notes": ["Each mass is that of one parabolic band with as many holes and the same conductivity or Seebeck coefficient.", "The values without an axis are for grains of all orientations side by side.", "While one sign of carrier conducts, the coefficient depends on how the relaxation time changes with energy, and not on its length. The second set of values has scattering in proportion to the density of states, which in doped crystals missed measurements by more, nearly always falling short, and sometimes had the wrong sign.", "Doping only moves the Fermi level in the static crystal's bands, which is crude at 10²¹ per cm³. Phonon drag and polarons are left out, and whether the crystal can be so doped or so heated isn't calculated.", "The remaining notes are on the crystal's structure and ground state.", "The gap in r²SCAN+rVV10 is typically 20 to 30% too narrow, by our tests."], "caution": "Some of these results are doubtful; see the notes after them.", "structure": {"cell": {"a": 5.529, "c": 25.056}, "sites": [["K", "6c", 0, 0, 0.2085], ["K", "6c", 0, 0, 0.3761], ["Be", "3a", 0, 0, 0], ["P", "6c", 0, 0, 0.0791]], "relaxed_in": "r²SCAN+rVV10", "starting_structure": "a measured one from the Crystallography Open Database"}, "values": {"net_doping_per_cm3": [1e+18, 1e+19, 1e+20, 1e+21], "seebeck_coefficient_microvolt_per_K": {"300 K": [776, 578, 380, 180], "600 K": [814, 615, 417, 216], "900 K": [825, 631, 433, 231]}, "seebeck_coefficient_with_scattering_by_density_of_states_microvolt_per_K": {"300 K": [786, 588, 391, 202], "600 K": [862, 663, 465, 268], "900 K": [560, 674, 479, 278]}, "seebeck_coefficient_by_axis_microvolt_per_K": {"a": {"300 K": [776, 578, 379, 180], "600 K": [815, 617, 418, 217], "900 K": [827, 633, 434, 232]}, "c": {"300 K": [783, 584, 385, 179], "600 K": [794, 596, 397, 191], "900 K": [787, 613, 414, 212]}}, "conductivity_over_relaxation_time_1e18_per_ohm_m_s": {"300 K": [0.0059, 0.059, 0.58, 5.3], "600 K": [0.0043, 0.043, 0.42, 4.0], "900 K": [0.0035, 0.035, 0.35, 3.4]}, "conductivity_over_relaxation_time_by_axis_1e18_per_ohm_m_s": {"a": {"300 K": [0.0081, 0.081, 0.8, 7.4], "600 K": [0.0059, 0.059, 0.59, 5.6], "900 K": [0.0049, 0.049, 0.49, 4.7]}, "c": {"300 K": [0.0014, 0.014, 0.14, 1.3], "600 K": [0.00093, 0.0093, 0.092, 0.85], "900 K": [0.00071, 0.007, 0.069, 0.64]}}, "undoped_seebeck_coefficient_microvolt_per_K": {"900 K": -794}, "undoped_seebeck_coefficient_with_scattering_by_density_of_states_microvolt_per_K": {"900 K": -833}, "undoped_seebeck_coefficient_by_axis_microvolt_per_K": {"a": {"900 K": -759}, "c": {"900 K": -873}}, "undoped_conductivity_over_relaxation_time_1e18_per_ohm_m_s": {"900 K": 0.00084}, "undoped_conductivity_over_relaxation_time_by_axis_1e18_per_ohm_m_s": {"a": {"900 K": 0.00087}, "c": {"900 K": 0.00079}}, "undoped_carriers_of_each_sign_per_cm3": {"900 K": 1.1e+16}, "fermi_level_below_the_valence_band_top_eV": {"300 K": [-0.19, -0.13, -0.07, 0.0], "600 K": [-0.41, -0.29, -0.17, -0.05], "900 K": [-0.65, -0.47, -0.29, -0.1]}, "conductivity_mass_in_electron_masses": {"300 K": [4.8, 4.8, 4.8, 5.3], "600 K": [6.6, 6.6, 6.7, 7.0], "900 K": [8.0, 8.0, 8.0, 8.4]}, "seebeck_mass_in_electron_masses": {"300 K": [9.0, 8.9, 8.9, 8.1], "600 K": [6.0, 6.0, 5.9, 5.5], "900 K": [4.5, 4.5, 4.5, 4.2]}, "highest_power_factor_over_relaxation_time_1e10_W_per_m_K2_s": {"300 K": 17, "600 K": 19, "900 K": 18}, "doping_at_that_power_factor_per_cm3": {"300 K": 9e+20, "600 K": 1e+21, "900 K": 1e+21}, "seebeck_coefficient_at_that_power_factor_microvolt_per_K": {"300 K": 190, "600 K": 216, "900 K": 231}, "gap_of_these_bands_eV": 1.61}, "ground_state": {"method": "r²SCAN+rVV10", "program": "dft", "energy_above_hull_meV_per_atom": 0, "magnetic_order": "none"}, "notes_on_the_results": {"notes": ["The bands have a gap of 1.61 eV, against a gap of 1.61 eV without spin–orbit coupling.", "Within 0.3 eV of their top, the valence bands have maxima at the zone-boundary point k = (0.5, 0, 0.5) (3 valleys) and at Γ (one valley, 0.06 eV lower). Here k is in the reciprocal axes of the conventional cell. Valleys with a barrier of under 15 meV between them count as one. Where two bands cross, the interpolation can make the crossing look like a valley.", "The sums count the calculated bands' states within 1.2 eV of the band edges, with BoltzTraP2's limit on the Fermi function's argument (fd._FD_XMAX) set to 60. For the second set, our script finds the mean squared velocity at each energy in bins of 0.005 meV, on up to eight randomly shifted k-meshes.", "BoltzTraP2 interpolated the bands from 312 k-points that symmetry leaves distinct, and misses further points near the edges by about 1 meV. The crystal's lattice planes lie up to 8.4 Å apart, so each k-point near a band edge was put on a line of 16 across the zone, at right angles to those planes. As a check, the sums were repeated with lines of half as many, and with a Fourier series that is smoother from one line to the next, each time with other random shifts. That changes the given tables of Seebeck coefficients and conductivities by 1% or less, with a coefficient's size taken as at least 86 μV/K and at most 500.", "At 900 K and light doping, the undoped crystal's own electrons and holes shrink the second set's values. Those values then hang on the gap.", "The undoped values hang on the gap, and the coefficient above all on the assumption that electrons and holes have the same relaxation time. At 900 K they hold only for a perfect crystal, since a real one's defects can outnumber so few carriers. At 300 and 600 K so few carriers cross the gap that they aren't given.", "The highest power factor is sought among the dopings of 10¹⁷ to 10²¹ per cm³ that give the coefficient the carriers' own sign, and leave the Fermi level within 0.5 eV of the gap. At 600 and 900 K it is still rising at one of those limits."]}, "run_times": {"this_property": ["r²SCAN single point, 2 runs (7 atoms): 3 s (49 k-points) and 6 s (196 k-points) on 4 vCPUs (AMD EPYC).", "r²SCAN single point with band energies, 2 runs (7 atoms, 49 k-points): 3 s (bands at 9 k-points) and 7 s (bands at 36 k-points) on 4 vCPUs (AMD EPYC).", "r²SCAN+SOC single point with band energies, 3 runs (7 atoms, 49 k-points): from 5 s (bands at 22 k-points) to 14 s (bands at 108 k-points) on 16 vCPUs (AMD EPYC), summing to 25 s.", "r²SCAN+SOC single point with band energies (7 atoms, 49 k-points, bands at 196 k-points): 91 s on 4 vCPUs (Intel Xeon).", "BoltzTraP2, band interpolation and Boltzmann transport, 3 runs (7 atoms, 6 bands): from 9 s to 13 s (both of those: 312 irreducible k-points) on 4 vCPUs (AMD EPYC), summing to 34 s.", "BoltzTraP2, band interpolation and search for valleys (7 atoms, 6 bands, 122 irreducible k-points): 2 s on 4 vCPUs (AMD EPYC).", "Together these used 16 vCPU-minutes."]}}